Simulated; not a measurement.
{"formula": "Ba3Ca2Si2N6", "space_group": "C2/c", "property": "refractive index and optical absorption", "method": {"name": "r²SCAN by independent particles, moved to HSE06's gap, without excitons, local fields, phonons or spin–orbit coupling", "program": "dft", "known_error": "In our tests on 54 crystals with direct gaps over 1.2 eV, it missed the refractive index measured below the gap by 3% on average, while Abbe numbers were about a quarter too high, and absorption near the edge was often only half the measured."}, "notes": ["The onsets share the error of HSE06's gap. In our tests on 150 semiconductors to which it gave 1 to 4 eV, HSE06 missed the measured gap by 0.3 eV on average, and was up to about 1 eV too narrow in ionic ones.", "The remaining notes are on the crystal's structure and ground state.", "The gap in r²SCAN is typically 20 to 30% too narrow, by our tests."], "structure": {"cell": {"a": 10.059, "b": 6.834, "c": 13.287, "beta": 101.49}, "sites": [["Ba", "4e", 0, 0.0964, 0.25], ["Ba", "8f", 0.0599, 0.2373, 0.9923], ["Ca", "8f", 0.152, 0.4405, 0.7173], ["Si", "8f", 0.2209, 0.3511, 0.4205], ["N", "8f", 0.0637, 0.4535, 0.3707], ["N", "8f", 0.1671, 0.1037, 0.6614], ["N", "8f", 0.2125, 0.0908, 0.4462]], "relaxed_in": "r²SCAN", "starting_structure": "a calculated one from the Materials Project"}, "values": {"refractive_index_at_long_wavelengths": 2.26, "electronic_permittivity": 5.12, "refractive_index_at_589_nm": 2.38, "refractive_index_at_589_nm_by_polarisation": {"perpendicular to the ab plane": 2.35, "along b": 2.39, "along a": 2.41}, "birefringence_at_long_wavelengths": 0.041, "birefringence_at_589_nm": 0.067, "abbe_number": 13, "onset_of_direct_absorption_at_1_per_μm_eV": 3.1, "onset_above_band_gap_eV": 0.47, "onset_of_direct_absorption_at_10_per_μm_eV": 3.59, "direct_absorption_at_589_nm_per_μm": 0, "efficiency_of_an_ideal_solar_cell_0.5_μm_thick_by_direct_absorption_percent": 3.2}, "ground_state": {"method": "r²SCAN", "program": "dft", "energy_above_hull_meV_per_atom": 0, "magnetic_order": "none"}, "notes_on_the_results": {"notes": ["Every transition is moved up by 0.63 eV, which makes the least direct gap 2.77 eV, as in HSE06. The band gap in HSE06 is 2.63 eV, and without phonons nothing is absorbed between the two.", "The transition across r²SCAN's least direct gap, at Γ, is forbidden or nearly so: its Kane energy 2|p|²/m is under 0.01 eV. The first transition at that point whose mean Kane energy is 1 eV or more lies 0.94 eV higher.", "Direct absorption that is under 1 per μm, but can still matter in a thick piece, begins at the least direct gap of 2.77 eV.", "Some polarisation reaches 1 per μm at 3.08 eV, and at 3.32 eV all of them do, a spread of 0.24 eV.", "Up to 10 eV, the mean ε₂, smoothed, has peaks of 4.9 at 4.5 eV, 5.0 at 6.3 eV and 5.8 at 7.5 eV.", "Sunlight (AM1.5G) offers 4.7 mA/cm² above the band gap of 2.63 eV, of which a film 500 nm thick on a mirror, with no reflection at its front, absorbs 1.5. With only the radiative loss of a perfect absorber with that gap, a film's efficiency would be 3.2%."]}, "run_times": {"this_property": ["HSE06 single point with band energies (26 atoms, 30 k-points, bands at 2 k-points): 4.8 min on 16 vCPUs (Intel Xeon).", "r²SCAN single point with independent-particle optics (26 atoms, 42 k-points, 140 empty bands): 33 min on 4 vCPUs (Intel Xeon).", "r²SCAN single point with independent-particle optics (26 atoms, 42 k-points, 1 k-point for the optics, 90 empty bands): 35 s on 16 vCPUs (Intel Xeon).", "Together these used 3.6 vCPU-hours."]}}